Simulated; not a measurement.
{"formula": "Co3Ni2Ir2", "space_group": "C2/m", "property": "Mössbauer parameters", "of": {"nucleus": "193Ir"}, "method": {"name": "r²SCAN", "program": "dft", "known_error": "These runs use the DFT code's usual PAW data, as the ground state did."}, "notes": ["The hyperfine field rests on the calculated magnetic order, leaves out its orbital and dipolar parts, which can be as large, and isn't given as a value. It has hardly been tested at this nucleus, and may be several times off.", "Spin–orbit coupling is left out, which can move the gradients at and beside Ir. In our tests it moved some heavy elements' by next to nothing, and Bi's in Bi₂Se₃ by over half.", "The gradients are those of the magnetic state, whose order, uneven filling of the orbitals or slight distortion can give a site a gradient or an asymmetry that the structure's symmetry forbids.", "The remaining notes are on the crystal's structure and ground state.", "r²SCAN puts the magnetic metals Cr, Fe and Co too low in energy beside many of their compounds, so one that has been made can seem unstable, most of all where that element is among its competing phases.", "The magnetic orders were compared without spin–orbit coupling, which is strong on Ir, and can change which is lowest.", "r²SCAN can give a metal moments that are too large, or that the real one lacks, and can choose the wrong order."], "structure": {"cell": {"a": 8.008, "b": 3.645, "c": 5.83, "beta": 99.75}, "sites": [["Co", "2a", 0, 0, 0], ["Co", "4i", 0.2896, 0, 0.85], ["Ni", "4i", 0.1443, 0, 0.4322], ["Ir", "4i", 0.4231, 0, 0.278]], "relaxed_in": "r²SCAN", "starting_structure": "a calculated one from the Alexandria database"}, "values": {"sites": {"Ir": {"isomer_shift_mm_per_s": 0.69, "quadrupole_splitting_mm_per_s": -0.67, "Vzz_1e21_V_per_m2": -4.32, "asymmetry": 0.04, "Vzz_axis": "along its bonds to Co and Ir", "contact_hyperfine_field_T": null}}}, "ground_state": {"method": "r²SCAN", "program": "dft", "energy_above_hull_meV_per_atom": 37, "magnetic_order": "ferromagnetic"}, "notes_on_the_results": {"notes": ["The parameters are for atoms at rest. Velocities are for the γ ray of 73 keV. The splitting has the sign of eQVzz, for the ground level's tabulated quadrupole moment Q of +751 mb (Stone, IAEA, INDC(NDS)-0833, 2021).", "At Ir the calculation gives a contact hyperfine field of −96.9 T, counted as positive along the crystal's net spin moment.", "By Löwdin's projections in the DFT code, Ir's d orbitals hold 8.10 electrons, and dxy + dx²−y² − (dxz + dyz)/2 − dz² is +0.03, with z along the axis of Vzz. These counts move charge from anions to cations, so they compare only between sites with like neighbours, and to about 0.03 electron. A positive imbalance makes Vzz more positive, but uneven p orbitals, which aren't counted, often outweigh it.", "The isomer shift is against Ir metal, from the density at the nucleus by a straight line that is fitted to the measured shifts of 7 sites. So few sites make the known error itself unsure, and five of them are complex ions, which we calculated in salts of our own choice."]}, "run_times": {"this_property": ["r²SCAN single point with electric field gradients (7 atoms, 5,082 k-points, spin-polarised): 4.2 min on 16 vCPUs (Intel Xeon).", "r²SCAN single point with electric field gradients on a coarser k-mesh as a check (7 atoms, 2,400 k-points, spin-polarised): 2.1 min on 16 vCPUs (Intel Xeon).", "r²SCAN single point (7 atoms, 1,176 k-points, spin-polarised): 2.1 min on 16 vCPUs (Intel Xeon).", "Together these used 2.3 vCPU-hours."]}}